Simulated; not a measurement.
{"formula": "Si", "crystal": "Si", "space_group": "Fd-3m", "property": "how much a point defect lowers the lattice thermal conductivity", "of": {"defect": "Cl on Si's site", "site": "8a (0.125, 0.125, 0.125)", "charge": 0, "unpaired_electrons": 1, "masses_amu": {"Cl": 35.4, "Si": 28.1}, "1e20_per_cm3_as_percent_of_the_atoms": 0.2}, "method": {"programs": "VASP 6.6.1, with our own scripts for the relaxations and force constants", "steps": ["The defect's spin and starting structure were taken from a separate search of ours in VASP, among several structures. By that search's energies in r²SCAN, set against HSE06's band edges, this is its stable charge for Fermi levels from 0.8 to 1.14 eV above the valence-band top, in a gap of 1.14 eV.", "The aim was to relax it in r²SCAN in supercells of 64 and 216 sites, and in HSE06 and PBEsol in 64, and to take its force constants from moving the nearby atoms by ±0.02 Å, for its scattering of phonons. The runs have a cutoff of 420 eV and one k-point, away from Γ, but for r²SCAN's relaxation in the small supercell, which has 4 symmetric ones."], "sites_in_the_supercells": {"small": 64, "large": 216}}, "no_result": "Its force constants in r²SCAN, in the small supercell, leave one distortion unstable, but relaxing along that gained under 1 meV. So either its well is too flat for these force constants to resolve, or the single k-point has softened it, and no harmonic scattering rates can be given.", "structure": {"host": {"cell_in_Å": {"r²SCAN": {"a": 5.44}, "HSE06": {"a": 5.432}, "PBEsol": {"a": 5.436}}, "sites_in_r²SCAN": [["Si", "8a", 0.125, 0.125, 0.125]], "origin_choice": 2, "starting_structure": "a measured one from the Crystallography Open Database"}}, "run_times": ["r²SCAN relaxation in VASP, 3 runs (64 atoms): 541 to 1,582 s each on 32 vCPUs (AMD EPYC, Intel Xeon).", "r²SCAN relaxation in VASP, 2 runs (64 atoms): 72 to 126 s each on 16 vCPUs (AMD EPYC, Intel Xeon).", "r²SCAN force constants in VASP, 3 runs (64 atoms): 1,172 to 1,877 s each on 16 vCPUs (AMD EPYC, Intel Xeon).", "the change in the force constants, and the supercell's stability, 2 runs: 1 s each on 4 vCPUs (Intel Xeon)."]}